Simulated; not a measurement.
{"title": "Electromigration barriers: the Si adatom on reconstructed LaSi2(101)", "crystal": {"formula": "LaSi2", "structure": "ThSi2 type", "space group": "I4_1/amd (141)", "r²SCAN conventional cell's edges in Å, and its angles": [4.376, 4.376, 13.696, 90.0, 90.0, 90.0]}, "face": "A bare cut that is reconstructed in two of its own cells, with periods of 8.8 and 7.5 Å, at 0° and 73° to [010]. That is the lowest such form that was found, 0.13 J/m² under the relaxed ideal cut in r²SCAN, without spin. The learned potentials PET-MAD and PET-OMat, and our earlier runs of defects on this face, proposed such forms, and DFT relaxed the likely ones. A wider reconstruction, or another cut or composition, may be lower still. It has Si outermost. The face was chosen before that search, among relaxed ideal cuts. Of this plane's 6 cuts this was the lowest in r²SCAN, at the exact composition. Those cuts are all between whole layers. A face with only part of its top layer wasn't among them, and can be lower.", "method": "Plane-wave PAW DFT, in a periodic slab of 96 atoms, 10.1 Å thick, with its lowest layers held, about 15 Å of vacuum and a dipole correction, at the perfect crystal's lattice at 0 K, with no spin–orbit coupling or zero-point energy. The learned potential PET-MAD proposed the starting structures, and gives none of the values. Structures and vibrations are r²SCAN's, without spin, with 0.25 eV of Gaussian smearing and k-points about 0.24 Å⁻¹ apart. Energies are single points on an interpolated mesh that is twice as fine, extrapolated from 0.15 eV of smearing to none, each with a search for lower electronic and magnetic states at 0.37 Å⁻¹. PBEsol and RPBE take those structures, scaled to their own volumes of the crystal. The smooth cutoff's middle is 360 eV in r²SCAN and 360 eV in the others. The vibrations of form 3, form 2, the saddle of hop 5, the saddle of hop 12, the saddle of hop 14 and the saddle of hop 15 were run separately, in 48 minutes on an H100, and aren't among its listed runs.", "lab_check": "This method missed its lab check. The main method differed from 11 measured barriers of a metal's own adatom, on faces of Al, Cu, Ir, Rh and W, by 22% on average (9 too high), and gave no value for 1 more. Our limit for passing is 20%. Vacancies, formation energies and compounds' faces are unchecked.", "our_tests": "In r²SCAN, on pure metals, larger slabs moved 47 defects' easiest barriers on average by 5% of their mean size (0.29 eV at most, and 8 by over 10%), their formation energies by 10% (0.22 eV, and 22), and 39 activation energies by 4% (0.28 eV, and 7). Denser k-points moved barriers and activation energies by under 1% on average, and δD's prefactor by up to twofold. Compounds' faces weren't tested so. A search can miss a lower form or route. ", "about": "As this defect travels it carries 1 Si atom with it. A migration barrier is the highest saddle of the lowest route found on which the defect advances without end, over the lowest form that has the same atoms, which needn't lie on that route. How much it carries depends on its number too, so the activation energy adds its formation energy, with atoms taken from or given to the bulk. That is an effective energy at 300 °C, with the chemical potentials that the bulk's single defects set at the exact composition. δD is its number per area in equilibrium, with its vibrations' entropy, times its diffusion coefficient and an atom's volume, on a terrace with no steps or thermal expansion. Neither δD nor the activation energy is given where it forms for under 0.15 eV in this slab, since a face with so cheap a defect wouldn't stay in this form. Rates are from classical harmonic transition-state theory, with the forms in equilibrium with each other, and are poor for barriers under about 0.15 eV. All methods use r²SCAN's vibrations of all the free atoms, in which any mode under 0.6 THz counts as that, but for a saddle's unstable one. Diffusion is that of a walk on the listed hops. A hop with no prefactor of its own takes that of r²SCAN's limiting one, and a form with no vibrations of its own takes the entropy of r²SCAN's lowest. The walk's count of parallel paths can be threefold off. The temperatures stand for a working chip, an accelerated test and the hottest step in making its wiring, at zero pressure. The current's force isn't calculated here. Lengths are in Å, volumes in Å³, charges in e and moments in μB. Bader charges are rough, and are left out where the program found their basins unstable.", "search": {"about": "The potential tried the extra atom's hops, alone and in exchange with a neighbour. The defect could have at most two further misplaced atoms or empty sites, within about 5 Å, and no deeper than 1.6 Å, not counting any rise of the reconstruction. That width left out its displaced neighbours. It sought no saddle over 7 eV. r²SCAN screened the likely hops by single points, and refined the lowest routes by climbing-image elastic bands.", "on the potential": {"forms": 28, "elastic bands": 1239}, "in r²SCAN": {"single points": 52, "relaxations": 17, "elastic bands": 21}}, "effective formation energy of its lowest form, eV": {"r²SCAN": 0.01, "PBEsol": -0.08, "RPBE": 0.01, "spread": "0.09 eV"}, "supercell": [[4.3764, -14.378, 0.0], [10.941, 7.189, 0.0], [0.0, 0.0, 25.0]], "top layers of the clean face, in r²SCAN": {"Si": {"mean Bader charge": -0.47}}, "forms, with energies over each method's lowest": [{"form": 1, "energy, eV": {"r²SCAN": 0.0, "PBEsol": 0.0, "RPBE": 0.0}, "in r²SCAN": {"parts": [{"part": "Si adatom", "height over the top": -0.32, "straight beneath": "La, 6.7 down", "neighbours": {"Si": "1 at 2.33, 1 at 2.35", "La": "1 at 3.13, 1 at 3.16, 1 at 3.19"}, "Bader charge": -0.41}], "structure": {"elements, in order": "Si24La12Si43La18", "positions": [[4.3764, 1.552, 7.1868], [8.7528, 1.552, 7.1868], [8.7528, -10.6017, 7.8976], [8.7528, 3.7763, 7.8976], [6.5646, -9.5645, 8.229], [10.941, -9.5645, 8.229], [6.5646, -7.3402, 8.9397], [10.941, -7.3402, 8.9397], [10.941, -5.637, 7.1868], [4.3764, -12.826, 7.1868], [10.941, -3.4127, 7.8976], [4.3764, -10.6017, 7.8976], [8.7528, -2.3755, 8.229], [13.1292, -2.3755, 8.229], [8.7528, -0.1512, 8.9397], [13.1292, -0.1512, 8.9397], [2.1882, -5.637, 7.1868], [6.5646, -5.637, 7.1868], [2.1882, -3.4127, 7.8976], [6.5646, -3.4127, 7.8976], [10.941, 4.8135, 8.229], [4.3764, -2.3755, 8.229], [10.941, 7.0378, 8.9397], [4.3764, -0.1512, 8.9397], [8.7528, -7.7863, 6.5], [13.1292, -7.7863, 6.5], [6.5646, -12.3799, 9.6265], [6.5646, 1.9981, 9.6265], [10.941, -0.5973, 6.5], [4.3764, -7.7863, 6.5], [8.7528, -5.1909, 9.6265], [13.1292, -5.1909, 9.6265], [2.1882, -0.5973, 6.5], [6.5646, -0.5973, 6.5], [10.941, 1.9981, 9.6265], [4.3764, -5.1909, 9.6265], [4.3739, 0.3171, 11.285], [8.7775, 0.3093, 11.3282], [4.353, 2.5434, 12.025], [8.7303, 2.5285, 12.0668], [6.5522, -10.8403, 12.3645], [6.5438, 3.5494, 12.3812], [6.578, -8.5977, 12.9854], [10.934, -8.6, 13.0161], [6.4762, -8.1613, 15.369], [10.9228, -8.1657, 15.4281], [6.6535, -0.3892, 16.6575], [8.5607, 1.202, 15.9984], [4.1861, 1.2172, 15.9969], [6.3788, 2.0697, 16.5002], [10.9182, -6.8673, 11.3196], [4.3654, -14.0858, 11.3002], [10.9599, -4.644, 12.0551], [4.3931, -11.8463, 12.002], [8.7651, -3.6853, 12.4487], [13.1629, -3.6422, 12.3682], [8.7602, -1.4338, 13.0226], [13.1288, -1.4086, 12.9907], [8.7264, -1.0539, 15.4454], [13.2559, -0.9904, 15.3811], [12.994, -7.5757, 16.6551], [4.5292, -13.2147, 15.9587], [11.1203, -5.911, 15.9595], [13.3035, -5.1347, 16.5507], [2.1496, -6.866, 11.3021], [6.5929, -6.8588, 11.2967], [2.1721, -4.6477, 12.0362], [6.5825, -4.6442, 12.0432], [10.9117, 3.4802, 12.4568], [4.3795, -3.6453, 12.3341], [10.9329, 5.7293, 13.0258], [4.3645, -1.4286, 12.9969], [10.817, 6.0995, 15.4368], [4.4403, -1.0032, 15.3898], [4.4014, -7.4691, 16.6404], [6.4607, -5.9151, 16.0054], [2.2745, -5.9241, 15.9905], [4.364, -4.9349, 16.2267], [2.1606, 2.3239, 16.3238], [8.7575, -9.0702, 10.6465], [8.7424, 5.2874, 10.6459], [2.1731, 0.7018, 13.58], [6.5237, 0.7222, 13.5935], [8.6989, -10.3158, 14.8001], [8.5904, 4.0344, 14.9015], [10.9371, -1.896, 10.6501], [4.3775, -9.0695, 10.6239], [8.7482, -6.435, 13.8319], [13.169, -6.4635, 13.5995], [11.0746, -3.1325, 14.7948], [4.4062, -10.3323, 14.8184], [2.1824, -1.8974, 10.631], [6.5756, -1.8876, 10.6344], [10.9266, 0.7297, 13.8384], [4.3795, -6.4545, 13.5423], [2.2545, -3.1494, 14.7659], [6.4903, -3.1147, 14.8285]]}}}, {"form": 2, "energy, eV": {"r²SCAN": 0.2, "PBEsol": 0.28, "RPBE": 0.09}, "in r²SCAN": {"parts": [{"part": "Si adatom", "height over the top": 1.54, "straight beneath": "no atom", "neighbours": {"Si": "1 at 2.38, 1 at 2.42, 1 at 2.44"}}], "its vibrations' entropy over form 1's, in k": -1.6}}, {"form": 3, "energy, eV": {"r²SCAN": 0.2, "PBEsol": 0.28, "RPBE": 0.1}, "in r²SCAN": {"parts": [{"part": "Si adatom", "height over the top": 1.56, "straight beneath": "no atom", "neighbours": {"Si": "1 at 2.38, 1 at 2.42, 1 at 2.44"}}], "its vibrations' entropy over form 1's, in k": -1.5}}, {"form": 4, "energy, eV": {"r²SCAN": 0.38, "PBEsol": 0.28, "RPBE": 0.29}, "in r²SCAN": {"parts": [{"part": "Si adatom", "height over the top": 0.02, "straight beneath": "no atom", "neighbours": {"Si": "2 at 2.37, 1 at 3.05, 1 at 3.12", "La": "1 at 3.23, 1 at 3.24"}}]}}, {"form": 5, "energy, eV": {"r²SCAN": 0.39, "PBEsol": 0.31, "RPBE": 0.3}, "in r²SCAN": {"parts": [{"part": "Si adatom", "height over the top": 0.05, "straight beneath": "no atom", "neighbours": {"Si": "1 at 2.35, 1 at 2.38, 1 at 3.07, 1 at 3.23", "La": "1 at 3.25"}}]}}, {"form": 6, "energy, eV": {"r²SCAN": 0.62, "PBEsol": 0.72, "RPBE": 0.53}, "in r²SCAN": {"parts": [{"part": "Si adatom", "height over the top": 0.93, "straight beneath": "no atom", "neighbours": {"Si": "1 at 2.35, 1 at 2.42, 1 at 2.50"}}]}}, {"form": 7, "energy, eV": {"r²SCAN": 0.66, "PBEsol": 0.73, "RPBE": 0.56}, "in r²SCAN": {"parts": [{"part": "Si adatom", "height over the top": 0.95, "straight beneath": "no atom", "neighbours": {"Si": "1 at 2.35, 1 at 2.42, 1 at 2.51"}}]}}, {"form": 8, "energy, eV": {"r²SCAN": 0.68, "PBEsol": 0.6, "RPBE": 0.54}, "in r²SCAN": {"parts": [{"part": "Si adatom", "height over the top": 0.42, "straight beneath": "Si, 8.8 down", "neighbours": {"Si": "2 at 2.41, 1 at 2.49"}}], "other atoms far off any site, with that distance": [["Si", 0.7]]}}, {"form": 9, "energy, eV": {"r²SCAN": 0.76, "PBEsol": 0.98, "RPBE": 0.72}, "in r²SCAN": {"parts": [{"part": "Si adatom", "height over the top": 0.49, "straight beneath": "no atom", "neighbours": {"Si": "1 at 2.24, 1 at 2.26, 1 at 2.28"}}], "other atoms far off any site, with that distance": [["Si", 0.93], ["Si", 0.78], ["Si", 0.64]]}}, {"form": 10, "energy, eV": {"r²SCAN": 0.93, "PBEsol": 1.06, "RPBE": 0.88}, "in r²SCAN": {"parts": [{"part": "Si adatom", "height over the top": 0.21, "straight beneath": "Si, 8.6 down", "neighbours": {"Si": "1 at 2.31, 1 at 2.39", "La": "1 at 3.06, 1 at 3.15"}}], "other atoms far off any site, with that distance": [["Si", 0.77]]}}, {"form": 11, "energy, eV": {"r²SCAN": 0.97, "PBEsol": 1.05, "RPBE": 0.84}, "in r²SCAN": {"parts": [{"part": "Si adatom", "height over the top": 1.06, "straight beneath": "no atom", "neighbours": {"Si": "1 at 2.30, 1 at 2.37", "La": "1 at 3.23"}, "moment": 0.26}], "other atoms far off any site, with that distance": [["Si", 0.72]]}}], "hops, with energies likewise": [{"hop": 1, "from form": 5, "to form": 4, "moves": ["Si goes 0.9 Å"], "saddle, eV": {"r²SCAN": 0.4, "PBEsol": 0.22, "RPBE": 0.28}}, {"hop": 2, "from form": 2, "to form": 3, "moves": ["Si goes 2.19 Å"], "saddle, eV": {"r²SCAN": 0.67, "PBEsol": 0.68, "RPBE": 0.49}}, {"hop": 3, "from form": 7, "to form": 3, "moves": ["Si goes 2.03 Å, from off the sites to Si's site", "Si goes 2.0 Å, from Si's site to off the sites"], "saddle, eV": {"r²SCAN": 0.8, "PBEsol": 0.89, "RPBE": 0.67}}, {"hop": 4, "from form": 2, "to form": 7, "moves": ["Si goes 2.01 Å"], "saddle, eV": {"r²SCAN": 0.83, "PBEsol": 0.83, "RPBE": 0.67}}, {"hop": 5, "from form": 6, "to form": 3, "moves": ["Si goes 2.08 Å"], "saddle, eV": {"r²SCAN": 0.86, "PBEsol": 0.85, "RPBE": 0.69}, "r²SCAN Vineyard prefactor from form 1, THz": 2.8}, {"hop": 6, "from form": 9, "to form": 3, "moves": ["Si goes 1.12 Å", "Si goes 0.86 Å, from off the sites to Si's site", "Si goes 0.79 Å"], "saddle, eV": {"r²SCAN": 0.89, "PBEsol": 0.99, "RPBE": 0.76}}, {"hop": 7, "from form": 6, "to form": 5, "moves": ["Si goes 2.58 Å", "Si swings aside and back"], "saddle, eV": {"r²SCAN": 0.95, "PBEsol": 1.0, "RPBE": 0.82}, "r²SCAN Vineyard prefactor from form 1, THz": 3.6}, {"hop": 8, "from form": 4, "to form": 7, "moves": ["Si goes 2.54 Å"], "saddle, eV": {"r²SCAN": 0.94, "PBEsol": 0.98, "RPBE": 0.83}, "r²SCAN Vineyard prefactor from form 1, THz": 3.4}, {"hop": 9, "from form": 1, "to form": 5, "moves": ["Si goes 2.81 Å"], "saddle, eV": {"r²SCAN": 0.98, "PBEsol": 0.89, "RPBE": 0.84}}, {"hop": 10, "from form": 3, "to form": 11, "moves": ["Si goes 1.9 Å"], "saddle, eV": {"r²SCAN": 0.98, "PBEsol": 1.03, "RPBE": 0.85}}, {"hop": 11, "from form": 7, "to form": 8, "moves": ["Si goes 1.86 Å", "Si goes 1.1 Å"], "saddle, eV": {"r²SCAN": 1.01, "PBEsol": 0.94, "RPBE": 0.86}}, {"hop": 12, "from form": 6, "to form": 10, "moves": ["Si goes 1.91 Å", "Si goes 1.24 Å"], "saddle, eV": {"r²SCAN": 1.14, "PBEsol": 1.16, "RPBE": 1.05}, "r²SCAN Vineyard prefactor from form 1, THz": 2.3}, {"hop": 13, "from form": 8, "to form": 9, "moves": ["Si goes 2.09 Å", "Si goes 1.82 Å, from Si's site to off the sites"], "saddle, eV": {"r²SCAN": 1.31, "PBEsol": 1.25, "RPBE": 1.14}, "r²SCAN Vineyard prefactor from form 1, THz": 7.1}, {"hop": 14, "from form": 8, "to form": 11, "moves": ["Si goes 2.63 Å"], "saddle, eV": {"r²SCAN": 1.4, "PBEsol": 1.31, "RPBE": 1.2}, "r²SCAN Vineyard prefactor from form 1, THz": 4.9}, {"hop": 15, "from form": 10, "to form": 1, "moves": ["Si goes 2.33 Å"], "saddle, eV": {"r²SCAN": 1.44, "PBEsol": 1.18, "RPBE": 1.25}, "r²SCAN Vineyard prefactor from form 1, THz": 30.0}], "directions": {"along [010]": {"the hops in one period of r²SCAN's route, each in some orientation and sense": [7, 1, 8, 3, 5], "limiting hop": {"r²SCAN": 7, "PBEsol": 7, "RPBE": 8}, "migration barrier, eV": {"r²SCAN": 0.95, "PBEsol": 1.0, "RPBE": 0.83, "spread": "0.16 eV, or 17% of their mean size"}, "form 1 isn't on this route, whose barrier from its own lowest form is, in eV": {"r²SCAN": 0.76, "PBEsol": 0.72, "RPBE": 0.74}, "rates": {"r²SCAN unstable mode, i THz": 2.1, "r²SCAN Vineyard prefactor from form 1, in the fixed cell, THz": 3.6, "prefactor in a method with another limiting hop or lowest form, from r²SCAN's vibrations of those, as used, THz": {"RPBE": 3.4}, "log10 of the passages over one such saddle each way, per second, over the number of defects in the lowest form": {"100 °C": {"r²SCAN": -0.3, "PBEsol": -0.9, "RPBE": 1.3, "spread": 2.2}, "300 °C": {"r²SCAN": 4.2, "PBEsol": 3.8, "RPBE": 5.2, "spread": 1.4}, "400 °C": {"r²SCAN": 5.4, "PBEsol": 5.1, "RPBE": 6.3, "spread": 1.2}}}, "log10 of the defect's own diffusion coefficient at 300 °C, in cm²/s": {"r²SCAN": -10.3, "PBEsol": -10.6, "RPBE": -9.2}, "limiting saddle, in r²SCAN": {"moving atoms": [{"element": "Si", "off the straight line": 0.35, "neighbours": {"Si": "1 at 2.39, 1 at 2.44, 1 at 2.48"}, "Bader charge": 0.12}, {"element": "Si", "off the straight line": 0.36, "neighbours": {"Si": "1 at 2.45, 2 at 2.48, 1 at 2.59, 1 at 2.69, 1 at 3.07"}, "Bader charge": -0.16}], "structure": {"elements, in order": "Si24La12Si43La18", "positions": [[4.3764, 1.552, 7.1868], [8.7528, 1.552, 7.1868], [8.7528, -10.6017, 7.8976], [8.7528, 3.7763, 7.8976], [6.5646, -9.5645, 8.229], [10.941, -9.5645, 8.229], [6.5646, -7.3402, 8.9397], [10.941, -7.3402, 8.9397], [10.941, -5.637, 7.1868], [4.3764, -12.826, 7.1868], [10.941, -3.4127, 7.8976], [4.3764, -10.6017, 7.8976], [8.7528, -2.3755, 8.229], [13.1292, -2.3755, 8.229], [8.7528, -0.1512, 8.9397], [13.1292, -0.1512, 8.9397], [2.1882, -5.637, 7.1868], [6.5646, -5.637, 7.1868], [2.1882, -3.4127, 7.8976], [6.5646, -3.4127, 7.8976], [10.941, 4.8135, 8.229], [4.3764, -2.3755, 8.229], [10.941, 7.0378, 8.9397], [4.3764, -0.1512, 8.9397], [8.7528, -7.7863, 6.5], [13.1292, -7.7863, 6.5], [6.5646, -12.3799, 9.6265], [6.5646, 1.9981, 9.6265], [10.941, -0.5973, 6.5], [4.3764, -7.7863, 6.5], [8.7528, -5.1909, 9.6265], [13.1292, -5.1909, 9.6265], [2.1882, -0.5973, 6.5], [6.5646, -0.5973, 6.5], [10.941, 1.9981, 9.6265], [4.3764, -5.1909, 9.6265], [4.3409, 0.3229, 11.3006], [8.7683, 0.3133, 11.3059], [4.3757, 2.5391, 12.0432], [8.7537, 2.54, 12.0262], [6.5588, -10.9072, 12.4289], [6.5712, 3.552, 12.3397], [6.6128, -8.6543, 12.9642], [10.9441, -8.5965, 12.9744], [6.5078, -8.1928, 15.2552], [11.0245, -8.1594, 15.3559], [6.5381, -0.2913, 16.6442], [8.6277, 1.2126, 16.0016], [4.4517, 1.291, 15.9829], [6.5538, 2.2373, 16.2473], [10.9126, -6.8551, 11.2934], [4.4053, -14.0585, 11.3082], [10.9344, -4.6332, 12.0311], [4.3735, -11.8404, 12.0419], [8.7386, -3.6843, 12.4376], [13.1257, -3.6119, 12.3393], [8.7474, -1.4331, 12.9956], [13.1199, -1.4095, 13.0565], [8.6248, -1.0559, 15.3942], [13.1836, -0.9507, 15.4381], [13.1052, -7.4591, 16.6438], [4.2523, -13.1391, 16.0139], [11.0146, -5.9096, 15.9971], [13.11, -4.9294, 16.2155], [2.1439, -6.876, 11.3295], [6.5882, -6.8728, 11.301], [2.1821, -4.6444, 12.0298], [6.5704, -4.6588, 12.0463], [10.9306, 3.5172, 12.4273], [4.3774, -3.6496, 12.3576], [10.9509, 5.771, 12.9966], [4.3576, -1.4155, 12.9888], [10.8263, 6.161, 15.3898], [4.4449, -0.9668, 15.379], [4.5703, -7.5245, 16.6432], [6.5807, -5.9831, 16.0891], [2.1504, -5.843, 15.7922], [4.2923, -5.0976, 16.4257], [2.456, 6.4969, 17.5997], [8.7544, -9.0831, 10.6362], [8.7567, 5.3026, 10.6265], [2.1666, 0.7523, 13.8385], [6.5518, 0.7267, 13.5476], [8.8538, -10.3025, 14.7835], [8.6739, 4.0449, 14.8151], [10.9403, -1.8858, 10.6387], [4.376, -9.0745, 10.648], [8.7689, -6.4387, 13.7738], [13.1271, -6.4515, 13.5408], [11.0081, -3.1136, 14.764], [4.2817, -10.3064, 14.8124], [2.1847, -1.8925, 10.6436], [6.5592, -1.8933, 10.6328], [10.8653, 0.7584, 13.7824], [4.401, -6.4674, 13.5819], [2.2556, -3.1016, 14.7482], [6.4462, -3.1559, 14.8477]]}}}, "across [010]": {"the hops in one period of r²SCAN's route, each in some orientation and sense": [13, 6, 3, 11], "limiting hop": {"r²SCAN": 13, "PBEsol": 15, "RPBE": 13}, "migration barrier, eV": {"r²SCAN": 1.31, "PBEsol": 1.18, "RPBE": 1.14, "spread": "0.17 eV, or 14% of their mean size"}, "form 1 isn't on this route, whose barrier from its own lowest form is, in eV": {"r²SCAN": 1.12, "PBEsol": 0.97, "RPBE": 1.04}, "rates": {"r²SCAN unstable mode, i THz": 3.4, "r²SCAN Vineyard prefactor from form 1, in the fixed cell, THz": 7.1, "prefactor in a method with another limiting hop or lowest form, from r²SCAN's vibrations of those, as used, THz": {"PBEsol": 30.0}, "log10 of the passages over one such saddle each way, per second, over the number of defects in the lowest form": {"100 °C": {"r²SCAN": -4.9, "PBEsol": -2.5, "RPBE": -2.5, "spread": 2.4}, "300 °C": {"r²SCAN": 1.3, "PBEsol": 3.1, "RPBE": 2.8, "spread": 1.8}, "400 °C": {"r²SCAN": 3.0, "PBEsol": 4.6, "RPBE": 4.3, "spread": 1.6}}}, "log10 of the defect's own diffusion coefficient at 300 °C, in cm²/s": {"r²SCAN": -12.8, "PBEsol": -11.9, "RPBE": -11.3}, "limiting saddle, in r²SCAN": {"moving atoms": [{"element": "Si", "off the straight line": 0.6, "neighbours": {"Si": "1 at 2.28, 1 at 2.93, 1 at 3.08", "La": "1 at 3.03"}, "Bader charge": 0.05}, {"element": "Si", "off the straight line": 0.1, "neighbours": {"Si": "2 at 2.28, 1 at 2.42, 1 at 2.46"}, "Bader charge": -0.75}], "structure": {"elements, in order": "Si24La12Si43La18", "positions": [[4.3764, 1.552, 7.1868], [8.7528, 1.552, 7.1868], [8.7528, -10.6017, 7.8976], [8.7528, 3.7763, 7.8976], [6.5646, -9.5645, 8.229], [10.941, -9.5645, 8.229], [6.5646, -7.3402, 8.9397], [10.941, -7.3402, 8.9397], [10.941, -5.637, 7.1868], [4.3764, -12.826, 7.1868], [10.941, -3.4127, 7.8976], [4.3764, -10.6017, 7.8976], [8.7528, -2.3755, 8.229], [13.1292, -2.3755, 8.229], [8.7528, -0.1512, 8.9397], [13.1292, -0.1512, 8.9397], [2.1882, -5.637, 7.1868], [6.5646, -5.637, 7.1868], [2.1882, -3.4127, 7.8976], [6.5646, -3.4127, 7.8976], [10.941, 4.8135, 8.229], [4.3764, -2.3755, 8.229], [10.941, 7.0378, 8.9397], [4.3764, -0.1512, 8.9397], [8.7528, -7.7863, 6.5], [13.1292, -7.7863, 6.5], [6.5646, -12.3799, 9.6265], [6.5646, 1.9981, 9.6265], [10.941, -0.5973, 6.5], [4.3764, -7.7863, 6.5], [8.7528, -5.1909, 9.6265], [13.1292, -5.1909, 9.6265], [2.1882, -0.5973, 6.5], [6.5646, -0.5973, 6.5], [10.941, 1.9981, 9.6265], [4.3764, -5.1909, 9.6265], [4.3564, 0.3168, 11.3177], [8.7728, 0.3067, 11.3288], [4.3562, 2.5371, 12.0096], [8.7705, 2.5418, 12.0106], [6.5297, -10.8728, 12.4222], [6.5728, 3.5474, 12.3447], [6.5486, -8.6043, 12.9814], [10.9129, -8.6129, 13.0354], [6.4086, -8.2124, 15.3809], [10.9767, -8.2567, 15.4672], [6.3138, -0.4326, 16.718], [9.0197, 1.257, 15.9131], [4.6374, 1.417, 16.0718], [6.9447, 1.9382, 16.5847], [10.9021, -6.8724, 11.3114], [4.403, -14.0681, 11.31], [10.9247, -4.6494, 12.0498], [4.3733, -11.8474, 12.0232], [8.7373, -3.6717, 12.4598], [13.1297, -3.6618, 12.3446], [8.7752, -1.4189, 13.0635], [13.1279, -1.4333, 12.9685], [8.5762, -0.9967, 15.4573], [13.1723, -0.9785, 15.3512], [13.0954, -7.5315, 16.6802], [4.2902, -13.1486, 15.9642], [11.0145, -5.973, 15.9969], [13.1212, -5.0151, 16.2805], [2.1623, -6.8654, 11.2853], [6.5945, -6.8629, 11.3062], [2.1981, -4.6372, 12.0148], [6.5615, -4.6411, 12.0468], [10.9518, 3.5222, 12.4059], [4.3771, -3.6183, 12.3434], [10.9723, 5.7684, 13.0086], [4.3954, -1.3959, 13.0493], [10.8143, 6.1453, 15.4124], [4.3118, -0.8912, 15.4598], [4.3157, -7.4668, 16.6278], [6.4514, -5.9425, 15.9783], [2.271, -5.9089, 15.9809], [4.3657, -4.9389, 16.217], [5.8252, 3.7877, 17.3162], [8.7522, -9.0766, 10.6373], [8.7487, 5.3043, 10.635], [2.1947, 0.7637, 13.8231], [6.5741, 0.7529, 13.6185], [8.7501, -10.2808, 14.6764], [8.6876, 4.036, 14.7788], [10.9331, -1.8968, 10.6462], [4.3772, -9.0788, 10.6206], [8.7331, -6.4481, 13.84], [13.1173, -6.4815, 13.5615], [11.0151, -3.1514, 14.7857], [4.272, -10.3357, 14.812], [2.1951, -1.8812, 10.6469], [6.5685, -1.8848, 10.6411], [10.9945, 0.7576, 13.7264], [4.3625, -6.4524, 13.5321], [2.259, -3.1132, 14.7571], [6.4389, -3.1133, 14.8306]]}}}}, "for reference, copper's adatom on (111), calculated alike": {"migration barrier, eV": {"r²SCAN": 0.05, "PBEsol": 0.05, "RPBE": 0.05}, "activation energy, with its formation, eV": {"r²SCAN": 0.94, "PBEsol": 0.99, "RPBE": 0.75}}, "doubts": ["Some of these results are doubtful; see the notes after them."], "notes_on_the_results": {"doubts": ["The potential's search left paths untried or unsettled that might be lower.", "In r²SCAN the Si adatom on (101) forms for under 0.15 eV, so in equilibrium this face wouldn't stay in this form."]}, "run_times": ["r²SCAN relaxation of the crystal, and its stresses in each functional, in the DFT code (6 atoms): 198 s on 16 vCPUs (AMD EPYC).", "r²SCAN relaxation of the clean face in the DFT code (32 atoms): 76 s on 16 vCPUs (Intel Xeon).", "r²SCAN relaxation, 18 runs (96 to 97 atoms): 9 to 16 s each on one H100.", "r²SCAN single point, with a search for lower electronic states, in the DFT code, 27 runs (96 to 97 atoms): 17 to 43 s each on one H100.", "PBEsol single point, with a search for lower electronic states, in the DFT code, 27 runs (96 to 97 atoms): 12 to 23 s each on one H100.", "RPBE single point, with a search for lower electronic states, in the DFT code, 27 runs (96 to 97 atoms): 13 to 26 s each on one H100.", "r²SCAN vibrations in the DFT code (96 atoms): 155 s on one H100.", "search for forms and paths on a learned potential (97 atoms): 5,886 s on 16 vCPUs (Intel Xeon).", "r²SCAN single points on proposed structures in the DFT code, 11 runs (97 atoms): 12 to 29 s each on one H100.", "r²SCAN climbing-image elastic band in the DFT code, 21 runs (97 atoms): 22 to 61 s each on one H100.", "r²SCAN vibrations, for some of the atoms, in the DFT code, 16 runs (97 atoms): 115 to 141 s each on one H100.", "search for forms and paths on a learned potential (97 atoms): 6,822 s on 32 vCPUs (AMD EPYC 9755)."]}